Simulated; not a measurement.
{"property": "core-level binding energies and their shifts (XPS)", "surface": "fluorinated monoclinic HfO₂(001), with 7.6 bridging F per nm²", "species": "CO2 (carbon dioxide), adsorbed whole. 1 of its O is bonded to 1 Hf of the surface.", "structure_from": "r²SCAN+rVV10 in our DFT code relaxed it, after a search with a learned potential. It's the lowest structure found in which the adsorbate stays whole, and its reactions, which may lead lower, weren't searched for. In that functional it lies at -0.61 eV from the clean slab and the free adsorbate.", "series": ["Core levels after adsorption of oxidants on fluorinated monoclinic HfO₂(001), with 7.6 bridging F per nm², changing the oxidant", "Core levels after adsorption of CO2 on monoclinic HfO₂(001), changing how the surface is ended"], "slab": "The slab was cut from the bulk crystal, with 4 trilayers, of which the lowest is held. Water was split on it, at places that were sought with the learned potential PET-MAD and ranked in r²SCAN+rVV10, and each OH was then replaced by F. Its back has the same ending, which is held too. Here its cell has 16 F, 58 O, 32 Hf and C in all, on 1.06 nm², which makes 0.95 of the added species per nm². A form in which half of the F have changed places with O is lower by about 0.01 eV for each F. The clean face is metastable, as a rearranged form of a slab of 104 atoms lies about 0.2 eV lower in r²SCAN+rVV10.", "definition": "A binding energy is the energy that takes one electron out of that atom's core shell, with the other electrons relaxed and the nuclei held, as in the main line of an X-ray photoelectron spectrum (XPS). It counts from the clean face's vacuum level, with the substrate's own lines held where they are on the clean face, as spectra are aligned in practice. A measured spectrum counts from the sample's Fermi level, and so lies several eV lower, so it's the distances between the lines here, the substrate's included, that compare with one. A shift is this line less the other, so that a positive one is a higher binding energy. Its initial-state part is the change in the depth of the shell's Kohn–Sham level without a hole, and its final-state part is the rest, which is negative where the hole is better screened. Satellites, multiplets and vibrations are left out.", "method": "Plane-wave PAW DFT in VASP 6.6.1, in r²SCAN, HSE06 and PBEsol, all on that one structure, with a cutoff of 450 eV, real-space projectors, Gaussian smearing of 0.05 eV, the Γ point, and the Coulomb kernel cut off across the vacuum. The PAW files are F, O, Hf_sv_GW and C. Each energy is the difference of two self-consistent total energies, with and without the hole (ΔSCF). The hole is spherical and has no spin, and the rest of the core is frozen. The runs have no spin. The electron leaves the slab. Our own classical correction turns the thin slab, with a hole in every cell, into a thick solid with one hole. It treats the hole as a charge in a layered dielectric (after Komsa and Pasquarello, Phys. Rev. Lett. 110, 095505, 2013), whose permittivity is the slab's own answer to a field in r²SCAN. With a hole the bands' fillings are held, with few or no empty bands, so VASP's warnings of too few bands and of their order are expected. The energy is minimised until a step gains under 3 meV, or for at most 16 steps (twice, if those still gain over 30), in PBEsol from the ground state's orbitals, and then in each other functional from the last one's. That aims at the state which grows out of the ground state, though where the hole pulls an empty level down, electrons can drift into it. Charges are Bader's, from critic2, and count the hole's own. They're only a rough guide to a shift, since a hole makes its atom's basin swell, and the border between two atoms of one element moves easily. So a species' gain of Bader electrons overstates what the hole draws from the slab, most of all where its atom is bonded to the surface. A bond here is a distance within about 0.4 Å of the sum of two covalent radii.", "scale": "The calculation gives only differences, so each functional is made to match one measured line of each element, which no shift depends on: O 1s at 539.9 eV in H2O gas (as given by Ozaki et al., 2016); C 1s at 290.84 eV in CH4 gas (as given by Wang and Chong, 2025); Hf 4f7/2 at 14.2 eV from the Fermi level in hafnium (as given by the X-Ray Data Booklet), with HSE06 made to match r²SCAN on HfCl4 gas instead. ", "known_errors": "Our lab check was on OH, water and small molecules on oxides, half of them on TiO₂. r²SCAN missed 14 measured shifts between two lines of one element in one sample by 0.30 eV on average, or 11% of their mean size (HSE06 by 0.31 eV and PBEsol by 0.29 eV), and by 1.1 at most, and had the right sign in 14 of the 14 of 0.2 eV or more. It missed 4 distances between lines of unlike elements by 0.34 eV on average, or 0.16% (HSE06 by 0.26 eV and PBEsol by 0.53 eV), and by 0.5 at most. That met our own marks. It had no case like this one, with such a species on this sort of substrate, so these values' errors may be larger. A transition metal's own line in a compound is less sure: r²SCAN missed 6 measured shifts of Ti, Cr, Fe and Co between gases by 0.45 eV on average, or 18% (HSE06 by 0.30 eV). The scale of Hf is set in a metallic crystal, and carries over to other materials less well. On such scales r²SCAN's binding energies of gases were off from measurements by -0.1 to +0.1 eV for Sn, -1.2 to -0.3 eV for Ti, -1.1 to -0.3 eV for Cr, +0.3 to +0.4 eV for Fe and +0.2 to +0.9 eV for Co (at most 0.3%), and no other element was tested. A distance between such a line and another element's has that error too, and shifts between like compounds should be surer. On the molecules by which we chose the PAW files, r²SCAN's shifts differed on average from those of all-electron PySCF, whose whole core relaxes, by 0.03 eV for O (2%; 8 molecules; 0.05 eV in the final-state part alone), 0.05 eV for C (1%; 10 molecules; 0.03 eV in the final-state part alone) and 0.04 eV for Hf (2%; 3 molecules; 0.25 eV in the final-state part alone). In tests on a few insulators and semiconductors, a line moved by 0.03 eV on average and 0.16 at most with the holes twice as far apart, at the same coverage (21 holes, in PBEsol); by 0.03 eV on average and 0.10 at most with a thicker slab (9 holes, in PBEsol); by 0.01 eV on average and 0.08 at most with a finer k-mesh (15 holes, in PBEsol); by 0.03 eV on average and 0.13 at most with a cutoff of 600 eV and exact projectors (9 holes, in r²SCAN). Between our thin slabs of one compound, the distance of the substrate's own lines from each other varies by up to about 0.4 eV (0.7 in SrTiO₃). No shift of a surface species from a free molecule was checked against measurements, and such a one also has the error of the face's vacuum level. The lines are for this coverage, and include the field of the species in the other cells. In three PBEsol tests outside metals, a quarter of the coverage moved a line by 0.14 to 0.37 eV, or 14 to 27% of the species' change to the vacuum level. A line also depends on its structure: bonds 0.02 Å shorter moved one molecule's Hf 4f by 0.22 eV.", "substrate": {"about": "Its own lines are of a hole on one atom near the clean slab's middle, which is only 5 Å under its outermost atoms, moved by their initial-state shifts to the mean of that element's atoms there.", "binding_energy_eV": {"Hf 4f7/2": {"r²SCAN": 22.56, "HSE06": 22.59, "PBEsol": 22.15}, "O 1s": {"r²SCAN": 536.44, "HSE06": 536.48, "PBEsol": 536.52}}, "standard_deviation_of_those_atoms'_levels_in_r²SCAN_eV": {"Hf": 0.04, "O": 0.17}, "electronic_permittivity_in_the_slab's_middle_in_r²SCAN": 4.3, "change_of_the_vacuum_level_from_the_clean_face's_in_r²SCAN_eV": -0.34}, "lines": [{"line": "O 1s", "atom": "O1", "which_is": "O in CO2, bonded to C, and to Hf of the surface", "atoms_like_it_with_itself": 1, "bond_lengths_ang": {"C": [1.17], "surface Hf": [2.43]}, "height_over_the_clean_face's_outermost_heavy_atom_ang": 1.0, "binding_energy_eV": {"r²SCAN": 541.12, "HSE06": 541.13, "PBEsol": 540.98}, "shifts": [{"from": "the substrate's own line", "eV": {"r²SCAN": 4.68, "HSE06": 4.65, "PBEsol": 4.46}, "initial-state_part_in_r²SCAN_eV": 2.65, "final-state_part_in_r²SCAN_eV": 2.03}, {"from": "free CO2's O bonded to C", "eV": {"r²SCAN": -0.32, "HSE06": -0.29, "PBEsol": -0.45}, "initial-state_part_in_r²SCAN_eV": 1.33, "final-state_part_in_r²SCAN_eV": -1.65}], "in_r²SCAN": {"bader_charge_without_and_with_the_hole_e": [-1.17, -0.65], "species'_gain_of_bader_electrons_with_the_hole": 0.13, "correction_for_the_hole's_images_already_included_eV": 3.33}}, {"line": "C 1s", "atom": "C2", "which_is": "C in CO2, bonded to 2 O", "atoms_like_it_with_itself": 1, "bond_lengths_ang": {"O": [1.15, 1.17]}, "height_over_the_clean_face's_outermost_heavy_atom_ang": 1.7, "doubt": "Its energy was slow to settle, probably as electrons drifted into a level that the hole pulls down. So every functional's value may include some or all of that transfer, and a measured line may be split, or lie higher. ", "binding_energy_eV": {"r²SCAN": 297.19, "HSE06": 297.62, "PBEsol": 296.82}, "shifts": [{"from": "free CO2's C bonded to 2 O", "eV": {"r²SCAN": -0.44, "HSE06": -0.29, "PBEsol": -0.55}, "initial-state_part_in_r²SCAN_eV": 1.33, "final-state_part_in_r²SCAN_eV": -1.77}], "in_r²SCAN": {"bader_charge_without_and_with_the_hole_e": [2.25, 1.1], "species'_gain_of_bader_electrons_with_the_hole": 0.24, "correction_for_the_hole's_images_already_included_eV": 3.31}}, {"line": "O 1s", "atom": "O3", "which_is": "O in CO2, bonded to C", "atoms_like_it_with_itself": 1, "bond_lengths_ang": {"C": [1.15]}, "height_over_the_clean_face's_outermost_heavy_atom_ang": 2.4, "doubt": "Its energy was slow to settle, probably as electrons drifted into a level that the hole pulls down. So every functional's value may include some or all of that transfer, and a measured line may be split, or lie higher. ", "binding_energy_eV": {"r²SCAN": 541.04, "HSE06": 541.1, "PBEsol": 540.89}, "shifts": [{"from": "the substrate's own line", "eV": {"r²SCAN": 4.6, "HSE06": 4.62, "PBEsol": 4.38}, "initial-state_part_in_r²SCAN_eV": 2.44, "final-state_part_in_r²SCAN_eV": 2.16}, {"from": "free CO2's O bonded to C", "eV": {"r²SCAN": -0.4, "HSE06": -0.32, "PBEsol": -0.53}, "initial-state_part_in_r²SCAN_eV": 1.12, "final-state_part_in_r²SCAN_eV": -1.52}], "in_r²SCAN": {"bader_charge_without_and_with_the_hole_e": [-1.07, -0.57], "species'_gain_of_bader_electrons_with_the_hole": 0.15, "correction_for_the_hole's_images_already_included_eV": 3.41}}, {"line": "Hf 4f7/2", "atom": "Hf4", "which_is": "surface Hf bonded to 4 O and 2 F, and to O of the species", "atoms_like_it_with_itself": 1, "bond_lengths_ang": {"O": [1.93, 2.04, 2.12, 2.21], "F": [2.1, 2.17], "species O": [2.43]}, "height_over_the_clean_face's_outermost_heavy_atom_ang": -1.1, "binding_energy_eV": {"r²SCAN": 22.8, "HSE06": 22.83, "PBEsol": 22.39}, "shifts": [{"from": "the substrate's own line", "eV": {"r²SCAN": 0.23, "HSE06": 0.24, "PBEsol": 0.24}, "initial-state_part_in_r²SCAN_eV": -0.08, "final-state_part_in_r²SCAN_eV": 0.31}], "in_r²SCAN": {"bader_charge_without_and_with_the_hole_e": [2.66, 2.84], "correction_for_the_hole's_images_already_included_eV": 2.86}}], "agreement_of_the_functionals": {"shifts_whose_sign_they_agree_on": 6, "shifts_whose_sign_they_disagree_on": 0, "their_mean_span": "0.18 eV, or 10% of the shifts' mean size"}, "clean_face's_top_atoms'_binding_energies_in_r²SCAN_eV": ["Hf bonded to 4 O and 2 F, 1.1 Å deep: 22.73", "O bonded to 2 Hf, 0.2 Å deep: 535.68", "Hf bonded to 5 O and 2 F, 1.4 Å deep: 22.87", "O bonded to 3 Hf, 1.7 Å deep: 536.38", "O bonded to 4 Hf, 2.5 Å deep: 536.84"], "structure": {"about": "In Å, with z along the outward normal. The atoms with lines are numbered, and the rest of the species and the slab's nearest atoms follow.", "cell_ang": [[10.179, 0.0, 0.0], [0.0, 10.368, 0.0], [0.0, 0.0, 23.0]], "atoms": ["O1 0.00 0.00 0.00", "C2 0.88 -0.44 0.64", "O3 1.70 -0.85 1.32", "Hf4 -1.09 -0.58 -2.10", "O -2.43 0.52 -1.27", "O 0.25 0.79 -2.78", "F -2.07 -2.08 -1.00", "O -1.63 -2.11 -3.47", "F 0.58 -1.92 -1.71", "O -2.09 0.42 -3.79", "O 2.73 0.52 -1.25", "F 3.02 -2.08 -1.05", "Hf -3.15 1.90 -2.43", "Hf -3.12 -3.28 -2.41", "Hf -0.51 1.52 -4.70", "Hf -2.74 -1.11 -5.13"]}, "run_times": ["the ground state of a slab in VASP, in PBEsol and then r²SCAN and then HSE06, with its answer to a field (107 atoms): 2,612 s on 16 vCPUs (AMD EPYC).", "a core hole of a slab in VASP, in PBEsol and then r²SCAN and then HSE06, 4 runs (107 atoms): 1,042 to 1,879 s each on 16 vCPUs (AMD EPYC, Intel Xeon)."]}